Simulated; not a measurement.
{"formula": "Ca6In2NS", "space_group": "Fm-3m", "property": "electric field gradients and quadrupole couplings", "method": {"name": "r²SCAN+rVV10", "program": "dft", "known_error": "In our tests on 74 crystals, none a known magnet or with a U, 83 quadrupole couplings lay typically 10% from the measured ones, but small ones can be far off, and in four salts with nearly degenerate d orbitals Fe's Mössbauer splittings were mostly 1.6 to 3 times too large."}, "notes": ["The gradients are for atoms at rest. Vzz is the tensor's principal value of largest size. A coupling is the size of eQVzz/h, for the isotope's tabulated quadrupole moment Q (Stone, IAEA, INDC(NDS)-0833, 2021).", "Spin–orbit coupling is left out, which can move the gradients at and beside In. In our tests it moved some heavy elements' by next to nothing, and Bi's in Bi₂Se₃ by over half.", "The gradients are those of the magnetic state, whose order, uneven filling of the orbitals or slight distortion can give a site a gradient or an asymmetry that the structure's symmetry forbids. Where it makes a site's atoms differ, the largest is given. An NQR line leaves out the hyperfine field of that order, which would split it.", "The remaining notes are on the crystal's structure and ground state.", "r²SCAN+rVV10 can choose the wrong magnetic order, or give one to a crystal that really has none."], "caution": "The crystal's structure or ground state is in some doubt; see the notes after the results.", "values": {"sites": {"Ca": {"Vzz_1e21_V_per_m2": -6.42, "asymmetry": 0.0, "Vzz_axis": "along ⟨100⟩ (towards a neighbouring N)", "isotope": "43Ca", "quadrupole_coupling_size_MHz": 6.34, "highest_NQR_line_MHz": 1.36}, "In": {"Vzz_1e21_V_per_m2": 0.051, "asymmetry": 0.0, "isotope": "115In", "quadrupole_coupling_size_MHz": 0.944, "highest_NQR_line_MHz": 0.157}, "N": {"Vzz_1e21_V_per_m2": -0.119, "asymmetry": 0.0, "isotope": "14N", "quadrupole_coupling_size_MHz": 0.059, "highest_NQR_line_MHz": 0.044}, "S": {"Vzz_1e21_V_per_m2": 0.142, "asymmetry": 0.0, "isotope": "33S", "quadrupole_coupling_size_MHz": 0.238, "highest_NQR_line_MHz": 0.119}}}, "structure": {"cell": {"a": 10.226}, "sites": [["Ca", "24e", 0.2342, 0, 0], ["In", "8c", 0.25, 0.25, 0.25], ["N", "4a", 0, 0, 0], ["S", "4b", 0.5, 0.5, 0.5]], "relaxed_in": "r²SCAN+rVV10", "starting_structure": "a calculated one from the Alexandria database"}, "ground_state": {"method": "r²SCAN+rVV10", "program": "dft", "energy_above_hull_meV_per_atom": 47, "magnetic_order": "antiferromagnetic"}, "notes_on_the_results": {"notes": ["Among the atoms of Ca, Vzz lies along 3 different directions.", "The remaining notes are on the crystal's structure and ground state.", "In its magnetic order, a distortion strains the crystal by up to 0.3% and shifts atoms by up to 0.01 Å, which is averaged out in the structure that is given.", "In r²SCAN+rVV10, a gap as narrow as this crystal's is often half the real one, or less."]}, "run_times": {"this_property": ["r²SCAN+rVV10 single point with electric field gradients (20 atoms, 108 k-points, spin-polarised): 38 s on 16 vCPUs (AMD EPYC)."]}}